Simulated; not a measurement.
{"formula": "NbV2As3", "space_group": "Pmc2_1", "property": "magnetocrystalline anisotropy and orbital moments", "method": {"name": "r²SCAN with spin–orbit coupling, in the projected form, by second variation, summed by tetrahedra, without the spins' canting", "program": "dft", "known_error": "On 20 ferromagnetic metals in our tests, given their measured structures and orders, it had the measured easy direction for 16 and the anisotropy constant within a factor of two for 10, but another order can reverse its sign. r²SCAN has no unique form for spins that can tilt. On 60 random magnets with small cells, in the DFT code but with smearing, older PAW data and coarser k-meshes, the spin–orbit part in its multicollinear form, which we trust less, differed from the projected form's by a median of 21%, and had the other sign for 6."}, "notes": ["In the calculated order, spins are opposed in all of the V1–V2 pairs at 2.95 Å and in all of the V2–V2 pairs at 3.03 Å. An element's sites are numbered as they come in the structure. The real crystal's pattern can be another.", "The anisotropy is for 0 K, and includes the dipolar energy. We haven't tested the orbital moments against measurements."], "caution": "The crystal's structure or ground state is in some doubt; see the notes after the results.", "values": {"anisotropy_constant_MJ_per_m3": 0.3, "anisotropy_energy_meV_per_magnetic_atom": 0.092, "easy_axis": "c", "hard_axis": "a", "direction_is_clear_of_the_k_point_error": true, "orbital_moments_μB": {"spins along c": {"Nb": -0.002, "V1": -0.019, "V2": -0.02}, "spins along b": {"Nb": 0.002, "V1": -0.017, "V2": -0.02}}}, "structure": {"cell": {"a": 3.43, "b": 9.662, "c": 5.946}, "sites": [["Nb", "2a", 0, 0.111, 0], ["V", "2a", 0, 0.2202, 0.487], ["V", "2b", 0.5, 0.4687, 0.5013], ["As", "2a", 0, 0.3816, 0.7985], ["As", "2b", 0.5, 0.0691, 0.6652], ["As", "2b", 0.5, 0.2871, 0.1936]], "relaxed_in": "r²SCAN", "starting_structure": "a calculated one from the Alexandria database"}, "ground_state": {"method": "r²SCAN", "program": "dft", "energy_above_hull_meV_per_atom": 57, "magnetic_order": "antiferromagnetic"}, "notes_on_the_results": {"notes": ["Spin–orbit coupling is added to the collinear state by second variation. In r²SCAN the spin moments within atomic spheres are Nb ±0.06, V1 ±1.36, V2 ±1.50, As1 ±0.04, As2 ±0.04, As3 ±0.04 μB.", "The easiest direction is c. Spins along b cost 0.092 meV per magnetic atom more, and along a, the hardest, 0.097. The barrier between the first two is K = 0.300 MJ/m³, to within about 0.027 from the k-points and how they are summed.", "In meV per magnetic atom, the energy along b less that along c is made of +0.078 from spin–orbit coupling in second variation with smearing, +0.009 from removing the smearing and +0.005 from the dipolar fields between the atoms (without a sample's shape). Half the change in each element's spin–orbit energy is Nb +0.021, V +0.015, As +0.041. That splits what two elements cause together equally between them, and would add up to the first part if second order were exact.", "Orbital moments are means over a site's atoms, projected on orthogonalised (Löwdin) atomic orbitals, in second variation, and positive where parallel to the atom's spin.", "The dipolar part is summed over the spin density of the run without spin–orbit coupling. It leaves out each atom's field on itself, taking an atom to be all the points that lie nearest to it.", "In its projected form, r²SCAN sees the spin density only along the direction that is being tested, so a tilt of the spins away from that direction has no exchange field. Symmetry lets the spins cant when they lie along some of these directions. The projected form leaves out the energy of that canting, which can exceed the whole anisotropy, and reverse its sign.", "The finest k-mesh has 1,536 points. The directions' energies are summed on it by tetrahedra, which have no smearing but converge more slowly with the k-mesh. The density, the spin and orbital moments and the elements' shares have a Gaussian smearing of 0.1 eV. The PAW data and the cutoff, of 429 eV, are the defaults of the DFT code.", "The remaining notes are on the crystal's structure and ground state.", "Only some starts reach its moments, and DFT often gives such a metal moments that the real one lacks, so this one's may not be real.", "The ground state's bands, in r²SCAN, touch or overlap only slightly, and that functional can close a real gap."]}, "run_times": {"this_property": ["r²SCAN single point (12 atoms, 192 k-points, spin-polarised): 50 s on 8 vCPUs (Intel Xeon).", "NumPy and SciPy, dipolar sum over the spin density: 5 s on 8 vCPUs (Intel Xeon).", "r²SCAN single point with force-theorem magnetic anisotropy, continued from the converged state (12 atoms, 192 k-points, 1,536-point k-mesh for the non-self-consistent bands, spin-polarised): 6.0 min on 8 vCPUs (Intel Xeon).", "Together these used 55 vCPU-minutes."]}}